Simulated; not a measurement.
{"formula": "Ag3Cd2PuO6", "space_group": "C2/m", "property": "orbital make-up of the electronic states", "method": {"name": "r²SCAN+U (U = 1 eV on Pu), with Löwdin's projections of the states", "program": "dft", "known_error": "We haven't tested it with a U on an f shell, and without a U another choice of orbitals often changes a share by 10 to 60% of itself, and typically moves a centre by 0.1 eV, or by 0.3 for an early metal's d and 0.7 for a metal's p."}, "notes": ["The DFT code projects the states on free atoms' orbitals, made orthogonal by Löwdin's method, and our own script averages over energy, so counts and shares are approximate.", "A shell's centre is the mean energy of the middle 80% of its filled states, over all its element's atoms, and its marks are the means around their 10% and 90% points. Its count includes its share of the bonds, so a formally empty shell has one too.", "What a shell has below the lowest energy that is counted, as in the 2s bands of N, O and F, is left out, so its count can be short.", "In our tests against measurement (in arXiv:1505.05245 and arXiv:2007.11150), r²SCAN put the d states of Zn and Cd 1.6 to 3.2 eV too high.", "Energies are from the valence-band top, and states are counted down to −12 eV, or −17 for Cd 4d. A shell may have gaps between its marks, so its centre is a mean and needn't be a level. Weight in a distant band can pull a mark far out, and the centre too.", "The U lowers the filled states of the shell that it acts on and raises the empty ones, so these figures depend on its size.", "In reality the 5f states of Pu are much changed by spin–orbit coupling and by correlation, which are left out, so their figures are only a rough guide.", "The shares of the highest filled and the lowest empty state are means over any states that are degenerate with them. Those within 0.3 eV can differ, since a flatter band nearby can outweigh that state.", "The rest of the states lies in shells that aren't named, such as most elements' outer s, or in no orbital, as between the atoms. Most metals' empty p shells aren't projected on, so their neighbours' counts and shares take in part of that weight.", "The d shell of Pu is wide enough to take in part of the neighbours' states, so its weight in the filled states can be too high.", "The remaining notes are on the crystal's structure and ground state.", "r²SCAN+U can choose the wrong magnetic order, or give one to a crystal that really has none."], "caution": "The crystal's structure or ground state is in some doubt; see the notes after the results.", "values": {"filled_shells": {"Ag 4d": {"electrons_per_atom": 9.7, "centre_eV": -2.89, "lower_mark_eV": -4.4, "upper_mark_eV": -1.2}, "Cd 4d": {"electrons_per_atom": 9.9, "centre_eV": -7.1, "lower_mark_eV": -7.4, "upper_mark_eV": -5.3}, "Pu 6d": {"electrons_per_atom": 1.6, "centre_eV": -4.18, "lower_mark_eV": -6.3, "upper_mark_eV": -1.9}, "Pu 5f": {"electrons_per_atom": 4.7, "centre_eV": -2.21, "lower_mark_eV": -4.0, "upper_mark_eV": -0.9}, "O 2p": {"electrons_per_atom": 5.0, "centre_eV": -3.02, "lower_mark_eV": -5.6, "upper_mark_eV": -0.8}}, "shares_within_0.3_eV_of_the_valence_band_top_percent": {"Ag 4d": 41, "O 2p": 38, "Pu 5f": 5, "Cd 4d": 2, "Pu 6d": 1, "the rest": 13}, "shares_within_0.3_eV_of_the_conduction_band_bottom_percent": {"Pu 5f": 81, "O 2p": 8, "Ag 4d": 2, "the rest": 9}, "shares_of_the_highest_filled_state_percent": {"O 2p": 39, "Ag 4d": 38, "Pu 5f": 9, "Cd 4d": 2, "the rest": 13}, "shares_of_the_lowest_empty_state_percent": {"Pu 5f": 93, "O 2p": 1, "Ag 4d": 1, "the rest": 4}}, "structure": {"cell": {"a": 5.88, "b": 10.21, "c": 6.662, "beta": 107.37}, "sites": [["Ag", "2a", 0, 0, 0], ["Ag", "4g", 0, 0.3453, 0], ["Cd", "4h", 0, 0.1667, 0.5], ["Pu", "2d", 0, 0.5, 0.5], ["O", "4i", 0.1264, 0, 0.3235], ["O", "8j", 0.0971, 0.3428, 0.3238]], "relaxed_in": "r²SCAN+U (U = 1 eV on Pu)", "starting_structure": "a calculated one from the Alexandria database"}, "ground_state": {"method": "r²SCAN+U", "program": "dft", "energy_above_hull_meV_per_atom": 44, "magnetic_order": "antiferromagnetic"}, "notes_on_the_results": {"notes": ["The remaining notes are on the crystal's structure and ground state.", "The ground state's moments on plutonium are the spins alone, without the orbital moments that spin–orbit coupling brings. The real moments on plutonium, and their order, may be quite different, or they may vanish.", "The electrons with a U may settle in several states, and this is the lowest that a search found in this cell.", "The ground state's band edges weren't searched for again with spin–orbit coupling, so its gap with that may be too wide."]}, "run_times": {"this_property": ["r²SCAN+U single point with density of states (24 atoms, 80 k-points, 490-point k-mesh for the density of states, spin-polarised): 2.3 min on 16 vCPUs (Intel Xeon)."]}}